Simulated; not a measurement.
{"material": "NiP on Si(111)", "family": "metallic compounds on silicon and germanium", "design": {"semiconductor": "Si", "face": "(111)", "contact": "NiP"}, "name": "NiP on Si(111)", "semiconductor": "Si", "semiconductor_face": "(111)", "contact": "NiP", "contact_structure": "relaxed from COD 1537574", "contact_space_group": "Pbca", "spin": "none, so any magnetic order is left out", "terminating_element": null, "segregated_element": null, "method": "Periodic cells of alternating semiconductor and contact, each with two interfaces and its own orientation of the contact, which takes the strain. The learned potential PET-MAD chose each cell's endings and arrangement. Our DFT code then relaxed all but the semiconductor's middle in r²SCAN (PAW, 480 eV). A barrier joins r²SCAN's Fermi level to the bulk's HSE06 band edges through the electrostatic potential in that middle, with spin–orbit coupling in the valence edge. It and the interface energy are means of the cell's two interfaces. The interface energy is against the bulk semiconductor and the strained contact, whose strain energy is the learned potential's, at the chemical potentials given, which are in the middle of any range that is left free, and against the pure element for any added atoms. That with no reservoir has each cell at the potentials that favour it least, of those that the two crystals allow. A relaxation has settled once its forces are under 0.12 eV/Å and the next step promises under 0.03 eV, or once they are under 0.35 eV/Å and two steps have gained under 0.03 eV.", "check_against_measurements": {"summary": "This method failed its comparison with measurements on such contacts. Against published barriers of 12 compound contacts on Si and Ge, half of them sputtered nitrides and most with one reading, it was 0.30 eV off (root mean square). The difference between two contacts was 0.36 eV off, which is worse than the 0.26 eV of predicting none, and had the right sign in only 7 of 18 pairs that differ by 0.2 eV or more. Three of the nitrides, including the worst miss, had an amorphous layer at the interface, which the calculation lacks, but it fails without them too. SiGe and interface energies are unchecked. So these values are this method's, and aren't known to be a real contact's.", "properties": {}}, "notes": ["every interface is clean and at 0 K; the search lets the outer 3 to 4 Å of each crystal mix, which for a reactive metal can take up most or all of the contact, as that may be only 11 Å thick", "the search is short and can miss the lowest arrangement, and the barriers have no image lowering or band bending", "the k-mesh is shifted to leave out the zone's centre, so states at a band's very edge aren't sampled; a negative barrier means that the Fermi level lies in the band, and its size is rough", "VASP supplied the band edges' small steps from the k-mesh to the true extrema, and the spin–orbit shift"], "electron_barrier_eV": 0.59, "hole_barrier_eV": 0.53, "hse06_band_gap_eV": 1.12, "interface_energy_J_per_m2": 1.02, "interface_energy_with_no_reservoir_J_per_m2": 1.28, "values_are": "means over the cells", "cells_without_a_result": 0, "barrier_standard_error_eV": 0.07, "barrier_standard_error_is": "from the 0.14 eV by which such a contact's cells usually scatter", "chemical_potentials_against_the_elements_eV": {"Si": 0.0, "Ni": -0.47, "P": -0.47}, "cells": [{"contact_face": "(101)", "contact_strains_percent": [-0.3, -3.0], "area_angstrom2": 51.3, "formula": "Ni29P27Si61", "electron_barrier_eV": 0.49, "hole_barrier_eV": 0.63, "interface_energy_J_per_m2": 0.89, "rough_electron_barriers_at_the_semiconductors_upper_and_lower_faces_from_the_field_in_its_middle_eV": [0.59, 0.39], "k_mesh": [4, 4, 1], "largest_force_eV_per_angstrom": 0.075, "relaxation_settled": true, "thickest_mixed_layer_angstrom": 0.0, "contact_atoms": 56, "contact_atoms_over_3.6_angstrom_from_the_semiconductors": 36, "structure_from_the_learned_potential": {"lattice_angstrom": [[0.0, 6.662, 0.0], [-7.693, 0.0, 0.0], [3.609, 2.728, 37.678]], "species": ["P", "Ni", "Ni", "P", "P", "Ni", "Ni", "P", "P", "Ni", "P", "Ni", "Ni", "Ni", "P", "Si", "Si", "Si", "Si", "Si", "Si", "Si", "Si", "Si", "Si", "Si", "Si", "Si", "Si", "Si", "Si", "Si", "Si", "Si", "Si", "Si", "Si", "Si", "Si", "Si", "Si", "Si", "Si", "Si", "Si", "Si", "Si", "Si", "Si", "Si", "Si", "Si", "Si", "Si", "Si", "Si", "Si", "Si", "Si", "Si", "Si", "Si", "Si", "Si", "Si", "Si", "Si", "Si", "Si", "Si", "Si", "Si", "Si", "Si", "Si", "Si", "P", "P", "P", "Ni", "Ni", "Ni", "Ni", "Ni", "P", "P", "Ni", "Ni", "P", "P", "Ni", "Ni", "P", "P", "Ni", "Ni", "P", "P", "Ni", "Ni", "P", "P", "Ni", "Ni", "P", "P", "Ni", "Ni", "P", "P", "Ni", "Ni", "P", "P", "Ni", "Ni", "P"], "cartesian_positions_angstrom": [[-3.362, 6.503, -14.534], [-5.015, 3.078, -14.346], [-1.004, 1.813, -14.242], [-7.668, 6.462, -14.119], [-2.858, 3.178, -13.808], [-1.749, 5.112, -13.794], [-5.516, 6.285, -13.659], [-7.107, 3.244, -13.646], [-5.688, 1.658, -12.705], [-7.378, 4.976, -12.356], [-1.97, 1.595, -12.287], [-3.338, 6.529, -12.282], [-7.648, 2.211, -11.637], [-3.911, 2.332, -11.606], [-1.722, 5.342, -11.469], [-5.399, 5.527, -11.45], [-7.577, 0.062, -10.699], [-5.764, 3.303, -10.662], [-1.936, 3.265, -10.607], [-4.22, 0.514, -10.318], [-7.666, 6.622, -8.319], [-5.785, 3.31, -8.291], [-1.907, 3.301, -8.255], [-3.818, 6.673, -8.12], [-3.852, 4.404, -7.484], [-7.685, 4.426, -7.474], [-1.863, 1.094, -7.452], [-5.785, 1.104, -7.447], [-5.77, 1.11, -5.104], [0.0, 4.442, -5.104], [-1.923, 1.11, -5.104], [-3.846, 4.442, -5.104], [-3.846, 2.221, -4.318], [-5.77, 5.552, -4.318], [0.0, 2.221, -4.318], [-1.923, 5.552, -4.318], [-3.846, 2.221, -1.963], [-5.77, 5.552, -1.963], [0.0, 2.221, -1.963], [-1.923, 5.552, -1.963], [-1.923, 3.331, -1.178], [-3.846, 6.662, -1.178], [-5.77, 3.331, -1.178], [0.0, 6.662, -1.178], [-1.923, 3.331, 1.178], [-3.846, 6.662, 1.178], [-5.77, 3.331, 1.178], [0.0, 6.662, 1.178], [0.0, 4.442, 1.963], [-1.923, 1.11, 1.963], [-3.846, 4.442, 1.963], [-5.77, 1.11, 1.963], [0.0, 4.442, 4.318], [-1.923, 1.11, 4.318], [-3.846, 4.442, 4.318], [-5.77, 1.11, 4.318], [-5.77, 5.552, 5.104], [0.0, 2.221, 5.104], [-1.923, 5.552, 5.104], [-3.846, 2.221, 5.104], [-3.859, 2.227, 7.457], [-7.683, 2.214, 7.458], [-1.927, 5.569, 7.468], [-5.789, 5.526, 7.467], [-1.916, 3.335, 8.211], [-3.881, 0.003, 8.221], [-7.685, 0.006, 8.278], [-5.776, 3.306, 8.308], [-1.903, 3.357, 10.552], [-3.94, 0.048, 10.562], [-7.619, 0.048, 10.649], [-5.774, 3.246, 10.697], [-1.957, 1.103, 11.238], [-3.844, 4.472, 11.256], [-7.674, 4.473, 11.371], [-5.749, 1.083, 11.737], [-2.398, 0.971, 13.439], [-3.527, 4.403, 13.482], [-7.71, 4.47, 13.639], [-5.894, 0.665, 14.07], [-1.584, 3.034, 14.143], [-3.953, 2.367, 14.213], [-1.89, 5.623, 14.232], [-5.626, 4.426, 14.368], [-0.284, 1.158, 14.479], [-5.872, 2.467, 15.412], [-7.557, 5.838, 15.554], [-3.64, 4.632, 15.838], [-5.418, 5.978, 15.922], [-2.611, 2.658, 16.127], [-4.285, 1.128, 16.289], [-0.382, 2.476, 16.28], [-2.024, 5.96, 16.466], [-0.448, 4.452, 17.354], [-2.21, 1.134, 17.7], [-5.976, 2.467, 17.709], [-4.851, 4.366, 17.743], [-7.715, 1.079, 17.996], [-6.541, 5.863, 17.987], [-2.632, 4.402, 18.117], [-4.402, 1.009, 18.457], [-2.802, 2.565, 19.369], [-4.51, 5.717, 19.493], [-0.558, 4.513, 19.616], [-7.143, 2.585, 19.703], [-2.325, 5.89, 19.848], [-1.19, 1.144, 20.004], [-4.956, 2.46, 20.105], [-6.654, 5.914, 20.29], [-5.119, 4.376, 21.22], [-6.805, 1.169, 21.444], [-2.857, 2.452, 21.592], [-1.73, 4.383, 21.601], [-4.644, 1.056, 21.859], [-3.494, 5.805, 21.826], [-7.248, 4.532, 22.042], [-1.246, 1.056, 22.247]]}, "structure_relaxed_in_r2scan": {"lattice_angstrom": [[0.0, 6.662, 0.0], [-7.693, 0.0, 0.0], [3.527, 2.744, 37.655]], "species": ["P", "Ni", "Ni", "P", "P", "Ni", "Ni", "P", "P", "Ni", "P", "Ni", "Ni", "Ni", "P", "Si", "Si", "Si", "Si", "Si", "Si", "Si", "Si", "Si", "Si", "Si", "Si", "Si", "Si", "Si", "Si", "Si", "Si", "Si", "Si", "Si", "Si", "Si", "Si", "Si", "Si", "Si", "Si", "Si", "Si", "Si", "Si", "Si", "Si", "Si", "Si", "Si", "Si", "Si", "Si", "Si", "Si", "Si", "Si", "Si", "Si", "Si", "Si", "Si", "Si", "Si", "Si", "Si", "Si", "Si", "Si", "Si", "Si", "Si", "Si", "Si", "P", "P", "P", "Ni", "Ni", "Ni", "Ni", "Ni", "P", "P", "Ni", "Ni", "P", "P", "Ni", "Ni", "P", "P", "Ni", "Ni", "P", "P", "Ni", "Ni", "P", "P", "Ni", "Ni", "P", "P", "Ni", "Ni", "P", "P", "Ni", "Ni", "P", "P", "Ni", "Ni", "P"], "cartesian_positions_angstrom": [[-3.342, 6.482, -14.533], [-5.029, 3.094, -14.32], [-1.02, 1.776, -14.21], [-7.66, 6.43, -14.091], [-2.864, 3.157, -13.841], [-1.756, 5.083, -13.809], [-5.497, 6.325, -13.671], [-7.143, 3.238, -13.65], [-5.706, 1.672, -12.68], [-7.391, 4.952, -12.353], [-1.986, 1.611, -12.255], [-3.37, 6.549, -12.284], [-7.658, 2.213, -11.621], [-3.926, 2.341, -11.596], [-1.752, 5.356, -11.479], [-5.413, 5.535, -11.445], [-7.607, 0.051, -10.733], [-5.777, 3.323, -10.644], [-1.905, 3.287, -10.607], [-4.207, 0.504, -10.32], [-7.671, 6.625, -8.338], [-5.789, 3.307, -8.284], [-1.906, 3.305, -8.258], [-3.821, 6.676, -8.114], [-3.854, 4.4, -7.486], [-7.686, 4.43, -7.476], [-1.86, 1.097, -7.455], [-5.795, 1.101, -7.445], [-5.77, 1.11, -5.104], [0.0, 4.442, -5.104], [-1.923, 1.11, -5.104], [-3.846, 4.442, -5.104], [-3.846, 2.221, -4.318], [-5.77, 5.552, -4.318], [0.0, 2.221, -4.318], [-1.923, 5.552, -4.318], [-3.846, 2.221, -1.963], [-5.77, 5.552, -1.963], [0.0, 2.221, -1.963], [-1.923, 5.552, -1.963], [-1.923, 3.331, -1.178], [-3.846, 6.662, -1.178], [-5.77, 3.331, -1.178], [0.0, 6.662, -1.178], [-1.923, 3.331, 1.178], [-3.846, 6.662, 1.178], [-5.77, 3.331, 1.178], [0.0, 6.662, 1.178], [0.0, 4.442, 1.963], [-1.923, 1.11, 1.963], [-3.846, 4.442, 1.963], [-5.77, 1.11, 1.963], [0.0, 4.442, 4.318], [-1.923, 1.11, 4.318], [-3.846, 4.442, 4.318], [-5.77, 1.11, 4.318], [-5.77, 5.552, 5.104], [0.0, 2.221, 5.104], [-1.923, 5.552, 5.104], [-3.846, 2.221, 5.104], [-3.853, 2.233, 7.459], [-7.676, 2.221, 7.456], [-1.921, 5.574, 7.47], [-5.788, 5.532, 7.467], [-1.907, 3.34, 8.213], [-3.878, 0.005, 8.213], [-7.681, 0.015, 8.277], [-5.772, 3.311, 8.306], [-1.886, 3.359, 10.564], [-3.926, 0.05, 10.556], [-7.61, 0.062, 10.651], [-5.764, 3.248, 10.699], [-1.952, 1.103, 11.252], [-3.835, 4.473, 11.252], [-7.66, 4.491, 11.381], [-5.729, 1.077, 11.731], [-2.353, 0.974, 13.465], [-3.519, 4.41, 13.486], [-7.7, 4.481, 13.655], [-5.811, 0.681, 14.052], [-1.542, 3.004, 14.13], [-3.907, 2.38, 14.222], [-1.869, 5.586, 14.213], [-5.612, 4.418, 14.34], [-0.192, 1.227, 14.466], [-5.863, 2.48, 15.407], [-7.556, 5.907, 15.55], [-3.662, 4.579, 15.854], [-5.395, 5.978, 15.906], [-2.575, 2.665, 16.144], [-4.275, 1.131, 16.26], [-0.356, 2.478, 16.296], [-2.018, 5.921, 16.459], [-0.428, 4.457, 17.366], [-2.23, 1.09, 17.695], [-5.993, 2.461, 17.716], [-4.862, 4.364, 17.752], [-7.737, 1.066, 18.001], [-6.527, 5.88, 17.978], [-2.624, 4.365, 18.112], [-4.426, 0.988, 18.438], [-2.8, 2.536, 19.371], [-4.527, 5.702, 19.505], [-0.59, 4.475, 19.635], [-7.15, 2.555, 19.708], [-2.345, 5.863, 19.847], [-1.2, 1.122, 19.997], [-4.964, 2.481, 20.077], [-6.688, 5.901, 20.287], [-5.153, 4.37, 21.226], [-6.843, 1.149, 21.452], [-2.913, 2.479, 21.596], [-1.781, 4.398, 21.626], [-4.677, 1.077, 21.845], [-3.544, 5.808, 21.811], [-7.301, 4.507, 22.013], [-1.301, 1.08, 22.239]]}}, {"contact_face": "(011)", "contact_strains_percent": [4.9, -3.4], "area_angstrom2": 89.7, "formula": "Ni47P43Si113", "electron_barrier_eV": 0.62, "hole_barrier_eV": 0.5, "interface_energy_J_per_m2": 1.05, "k_mesh": [4, 4, 1], "largest_force_eV_per_angstrom": 0.101, "relaxation_settled": true, "thickest_mixed_layer_angstrom": 0.3, "contact_atoms": 90, "contact_atoms_over_3.6_angstrom_from_the_semiconductors": 59, "structure_from_the_learned_potential": {"lattice_angstrom": [[-1.923, 9.993, 0.0], [-7.693, -6.662, 0.0], [-1.469, 0.557, 37.917]], "species": ["Ni", "Ni", "P", "P", "Ni", "Ni", "P", "P", "Ni", "Ni", "Ni", "Ni", "Ni", "P", "Ni", "Ni", "Ni", "P", "P", "P", "Si", "Ni", "P", "P", "Ni", "Si", "Si", "Si", "Si", "Si", "Si", "Si", "Si", "Si", "Si", "Si", "Si", "Si", "Si", "Si", "Si", "Si", "Si", "Si", "Si", "Si", "Si", "Si", "Si", "Si", "Si", "Si", "Si", "Si", "Si", "Si", "Si", "Si", "Si", "Si", "Si", "Si", "Si", "Si", "Si", "Si", "Si", "Si", "Si", "Si", "Si", "Si", "Si", "Si", "Si", "Si", "Si", "Si", "Si", "Si", "Si", "Si", "Si", "Si", "Si", "Si", "Si", "Si", "Si", "Si", "Si", "Si", "Si", "Si", "Si", "Si", "Si", "Si", "Si", "Si", "Si", "Si", "Si", "Si", "Si", "Si", "Si", "Si", "Si", "Si", "Si", "Si", "Si", "Si", "Si", "Si", "Si", "Si", "Si", "Si", "Si", "Si", "Si", "Si", "Si", "Si", "Si", "Si", "Si", "Si", "Si", "Si", "Si", "Si", "Si", "Si", "Si", "Ni", "P", "P", "P", "Ni", "P", "Ni", "Ni", "Ni", "P", "Ni", "Ni", "P", "Ni", "P", "Ni", "Ni", "Ni", "P", "P", "P", "P", "Ni", "Ni", "Ni", "Ni", "P", "P", "P", "P", "Ni", "Ni", "P", "P", "Ni", "Ni", "Ni", "Ni", "P", "P", "Ni", "Ni", "P", "P", "P", "P", "Ni", "Ni", "P", "P", "Ni", "Ni", "Ni", "Ni", "P", "P", "Ni", "Ni", "P", "P", "P", "P", "Ni", "Ni", "P", "P"], "cartesian_positions_angstrom": [[-0.01, 0.256, -16.827], [-8.673, -1.396, -16.168], [-5.556, 3.188, -15.845], [-4.555, -2.025, -15.649], [-4.364, 7.127, -15.624], [-3.508, 2.072, -15.559], [-1.248, 1.186, -15.11], [-2.263, 6.767, -14.908], [-4.147, 4.561, -14.919], [-3.097, -0.385, -14.89], [-6.43, 1.546, -14.734], [-2.346, 9.038, -14.653], [-5.836, -3.575, -14.609], [-7.501, -2.124, -14.359], [-6.856, 4.078, -14.376], [-5.687, -0.94, -14.052], [-1.792, 5.034, -13.723], [-4.539, 0.957, -13.774], [-5.736, 5.81, -13.7], [-2.979, 3.176, -13.574], [-7.004, -5.532, -13.559], [-0.768, 2.732, -13.624], [-8.067, 2.342, -13.524], [-2.046, -1.426, -13.28], [-3.715, 6.42, -13.155], [-5.754, -1.068, -11.674], [-3.834, 2.231, -11.593], [-1.933, 5.534, -11.508], [-5.741, 5.608, -11.418], [-7.686, -4.443, -11.404], [-7.771, 2.199, -11.289], [-1.945, -1.053, -11.111], [-5.759, 3.337, -10.732], [-7.672, -0.065, -10.684], [-5.761, -3.251, -10.695], [-3.938, 0.043, -10.612], [-1.947, 3.337, -10.583], [-3.804, 6.656, -10.55], [-7.685, -6.604, -10.459], [-5.752, 3.324, -8.325], [-7.68, -0.023, -8.302], [-5.755, -3.31, -8.309], [-3.865, 0.026, -8.253], [-1.914, 3.327, -8.232], [-3.833, 6.642, -8.197], [-9.606, 3.341, -8.143], [-7.655, 4.464, -7.474], [-7.675, -2.226, -7.468], [-5.786, 1.118, -7.471], [-3.844, -2.21, -7.473], [-3.846, 4.419, -7.456], [-1.897, 7.753, -7.457], [-1.936, 1.116, -7.442], [-7.693, -2.221, -5.104], [-1.923, 7.773, -5.104], [-5.77, 1.11, -5.104], [-7.693, 4.442, -5.104], [-1.923, 1.11, -5.104], [-3.846, 4.442, -5.104], [-3.846, -2.221, -5.104], [-5.77, -1.11, -4.318], [-7.693, 2.221, -4.318], [-3.846, 2.221, -4.318], [-5.77, 5.552, -4.318], [-7.693, -4.442, -4.318], [-1.923, 5.552, -4.318], [-1.923, -1.11, -4.318], [-5.77, -1.11, -1.963], [-7.693, 2.221, -1.963], [-3.846, 2.221, -1.963], [-5.77, 5.552, -1.963], [-7.693, -4.442, -1.963], [-1.923, 5.552, -1.963], [-1.923, -1.11, -1.963], [-3.846, 0.0, -1.178], [-5.77, 3.331, -1.178], [-1.923, 3.331, -1.178], [-3.846, 6.662, -1.178], [-5.77, -3.331, -1.178], [-7.693, 0.0, -1.178], [-1.923, 9.993, -1.178], [-3.846, 0.0, 1.178], [-5.77, 3.331, 1.178], [-1.923, 3.331, 1.178], [-3.846, 6.662, 1.178], [-5.77, -3.331, 1.178], [-7.693, 0.0, 1.178], [-1.923, 9.993, 1.178], [-1.923, 1.11, 1.963], [-3.846, 4.442, 1.963], [-7.693, -2.221, 1.963], [-1.923, 7.773, 1.963], [-3.846, -2.221, 1.963], [-5.77, 1.11, 1.963], [-7.693, 4.442, 1.963], [-1.923, 1.11, 4.318], [-3.846, 4.442, 4.318], [-7.693, -2.221, 4.318], [-1.923, 7.773, 4.318], [-3.846, -2.221, 4.318], [-5.77, 1.11, 4.318], [-7.693, 4.442, 4.318], [-7.693, -4.442, 5.104], [-1.923, 5.552, 5.104], [-5.77, -1.11, 5.104], [-7.693, 2.221, 5.104], [-1.923, -1.11, 5.104], [-3.846, 2.221, 5.104], [-5.77, 5.552, 5.104], [-1.923, 5.534, 7.452], [-5.794, 5.516, 7.454], [-1.942, -1.096, 7.451], [-7.713, -4.424, 7.477], [-5.761, -1.116, 7.465], [-7.707, 2.242, 7.46], [-3.854, 2.202, 7.478], [-3.863, 6.654, 8.133], [-7.694, 0.013, 8.192], [-5.769, -3.341, 8.271], [-7.721, -6.642, 8.256], [-1.952, 3.328, 8.314], [-5.767, 3.3, 8.293], [-3.853, -0.009, 8.305], [-3.835, 6.688, 10.443], [-7.651, 0.045, 10.524], [-5.719, -3.316, 10.645], [-7.736, -6.558, 10.618], [-1.945, 3.372, 10.711], [-5.742, 3.259, 10.672], [-3.844, 0.038, 10.69], [-1.919, 7.815, 11.207], [-7.662, -2.162, 11.311], [-3.756, -2.21, 11.376], [-3.933, 4.575, 11.462], [-7.65, 4.413, 11.39], [-1.958, 1.151, 11.606], [-5.798, 1.03, 11.6], [-3.033, 3.059, 12.883], [-2.366, 7.34, 13.359], [-5.348, 7.075, 13.553], [-7.259, -1.65, 13.46], [-3.734, 5.58, 13.553], [-7.907, 3.537, 13.447], [-2.099, 0.998, 13.834], [-5.813, 0.1, 13.748], [-6.37, 5.115, 13.801], [-4.136, 1.523, 14.204], [-6.116, 2.546, 14.311], [-5.41, -2.43, 14.36], [-1.474, -0.96, 14.42], [-8.802, -0.562, 14.706], [-2.596, 4.116, 14.698], [-7.572, -5.775, 14.787], [-8.12, -3.004, 15.217], [-9.121, 1.816, 15.413], [-7.092, 0.83, 15.378], [-6.054, -4.277, 15.266], [-5.834, 4.217, 15.722], [-4.965, -0.756, 15.695], [-3.177, 0.551, 16.171], [-4.011, 5.401, 16.216], [-4.093, 2.897, 16.056], [-3.052, -1.99, 15.709], [-2.357, 6.788, 16.48], [-1.332, 1.784, 16.172], [-8.98, 3.518, 16.825], [-8.106, -1.406, 16.813], [-5.729, -2.628, 16.861], [-6.724, 2.42, 16.903], [-5.57, 6.542, 17.431], [-4.694, 1.413, 17.607], [-7.246, 4.883, 17.405], [-6.352, -0.141, 17.418], [-1.094, 3.327, 17.842], [-2.082, 8.367, 18.065], [-3.299, 3.932, 17.9], [-2.36, -1.027, 17.745], [-1.075, 0.772, 18.207], [-2.03, 5.709, 18.378], [-6.733, -3.744, 18.578], [-7.679, 1.212, 18.629], [-6.435, 3.33, 18.946], [-5.546, -1.712, 18.954], [-4.515, 5.396, 19.144], [-3.377, 0.5, 19.178], [-2.166, 2.34, 19.571], [-3.15, 7.161, 19.742], [-4.383, 2.82, 19.606], [-3.407, -2.179, 19.459], [-5.842, -5.23, 20.092], [-6.82, -0.284, 20.236], [0.133, -0.156, 19.941], [-0.969, 5.079, 20.211], [-7.544, 2.202, 20.614], [-6.783, -2.779, 20.611], [-5.99, 5.98, 20.819], [-5.034, 0.914, 20.816], [-3.198, -0.59, 21.1], [-4.161, 4.493, 21.225], [-1.508, 3.345, 21.507], [-2.283, 8.328, 21.525], [-7.382, -4.636, 21.672], [-8.211, 0.376, 21.906]]}, "structure_relaxed_in_r2scan": {"lattice_angstrom": [[-1.923, 9.993, 0.0], [-7.693, -6.662, 0.0], [-1.524, 0.568, 37.99]], "species": ["Ni", "Ni", "P", "P", "Ni", "Ni", "P", "P", "Ni", "Ni", "Ni", "Ni", "Ni", "P", "Ni", "Ni", "Ni", "P", "P", "P", "Si", "Ni", "P", "P", "Ni", "Si", "Si", "Si", "Si", "Si", "Si", "Si", "Si", "Si", "Si", "Si", "Si", "Si", "Si", "Si", "Si", "Si", "Si", "Si", "Si", "Si", "Si", "Si", "Si", "Si", "Si", "Si", "Si", "Si", "Si", "Si", "Si", "Si", "Si", "Si", "Si", "Si", "Si", "Si", "Si", "Si", "Si", "Si", "Si", "Si", "Si", "Si", "Si", "Si", "Si", "Si", "Si", "Si", "Si", "Si", "Si", "Si", "Si", "Si", "Si", "Si", "Si", "Si", "Si", "Si", "Si", "Si", "Si", "Si", "Si", "Si", "Si", "Si", "Si", "Si", "Si", "Si", "Si", "Si", "Si", "Si", "Si", "Si", "Si", "Si", "Si", "Si", "Si", "Si", "Si", "Si", "Si", "Si", "Si", "Si", "Si", "Si", "Si", "Si", "Si", "Si", "Si", "Si", "Si", "Si", "Si", "Si", "Si", "Si", "Si", "Si", "Si", "Ni", "P", "P", "P", "Ni", "P", "Ni", "Ni", "Ni", "P", "Ni", "Ni", "P", "Ni", "P", "Ni", "Ni", "Ni", "P", "P", "P", "P", "Ni", "Ni", "Ni", "Ni", "P", "P", "P", "P", "Ni", "Ni", "P", "P", "Ni", "Ni", "Ni", "Ni", "P", "P", "Ni", "Ni", "P", "P", "P", "P", "Ni", "Ni", "P", "P", "Ni", "Ni", "Ni", "Ni", "P", "P", "Ni", "Ni", "P", "P", "P", "P", "Ni", "Ni", "P", "P"], "cartesian_positions_angstrom": [[-0.025, 0.235, -16.862], [-8.629, -1.402, -16.151], [-5.539, 3.192, -15.854], [-4.54, -2.052, -15.618], [-4.357, 7.112, -15.7], [-3.502, 2.066, -15.575], [-1.233, 1.156, -15.13], [-2.266, 6.766, -14.942], [-4.123, 4.576, -14.957], [-3.084, -0.409, -14.907], [-6.457, 1.539, -14.775], [-2.281, 9.031, -14.6], [-5.862, -3.563, -14.608], [-7.487, -2.061, -14.258], [-6.867, 4.083, -14.418], [-5.658, -0.938, -14.04], [-1.784, 5.064, -13.709], [-4.56, 0.948, -13.78], [-5.746, 5.799, -13.69], [-2.955, 3.202, -13.597], [-7.031, -5.545, -13.545], [-0.76, 2.763, -13.694], [-8.028, 2.361, -13.5], [-2.03, -1.389, -13.272], [-3.725, 6.463, -13.22], [-5.761, -1.062, -11.667], [-3.827, 2.217, -11.624], [-1.939, 5.539, -11.484], [-5.751, 5.603, -11.402], [-7.702, -4.445, -11.424], [-7.768, 2.207, -11.264], [-1.955, -1.055, -11.091], [-5.748, 3.327, -10.724], [-7.679, -0.062, -10.675], [-5.776, -3.252, -10.704], [-3.949, 0.045, -10.596], [-1.955, 3.336, -10.59], [-3.807, 6.644, -10.532], [-7.691, -6.592, -10.45], [-5.757, 3.317, -8.317], [-7.69, -0.024, -8.295], [-5.77, -3.314, -8.313], [-3.875, 0.02, -8.239], [-1.919, 3.321, -8.239], [-3.846, 6.638, -8.186], [-9.617, 3.335, -8.135], [-7.662, 4.459, -7.478], [-7.685, -2.227, -7.469], [-5.794, 1.113, -7.465], [-3.856, -2.216, -7.471], [-3.85, 4.413, -7.454], [-1.906, 7.746, -7.453], [-1.944, 1.113, -7.441], [-7.693, -2.221, -5.104], [-1.923, 7.773, -5.104], [-5.77, 1.11, -5.104], [-7.693, 4.442, -5.104], [-1.923, 1.11, -5.104], [-3.846, 4.442, -5.104], [-3.846, -2.221, -5.104], [-5.77, -1.11, -4.318], [-7.693, 2.221, -4.318], [-3.846, 2.221, -4.318], [-5.77, 5.552, -4.318], [-7.693, -4.442, -4.318], [-1.923, 5.552, -4.318], [-1.923, -1.11, -4.318], [-5.77, -1.11, -1.963], [-7.693, 2.221, -1.963], [-3.846, 2.221, -1.963], [-5.77, 5.552, -1.963], [-7.693, -4.442, -1.963], [-1.923, 5.552, -1.963], [-1.923, -1.11, -1.963], [-3.846, 0.0, -1.178], [-5.77, 3.331, -1.178], [-1.923, 3.331, -1.178], [-3.846, 6.662, -1.178], [-5.77, -3.331, -1.178], [-7.693, 0.0, -1.178], [-1.923, 9.993, -1.178], [-3.846, 0.0, 1.178], [-5.77, 3.331, 1.178], [-1.923, 3.331, 1.178], [-3.846, 6.662, 1.178], [-5.77, -3.331, 1.178], [-7.693, 0.0, 1.178], [-1.923, 9.993, 1.178], [-1.923, 1.11, 1.963], [-3.846, 4.442, 1.963], [-7.693, -2.221, 1.963], [-1.923, 7.773, 1.963], [-3.846, -2.221, 1.963], [-5.77, 1.11, 1.963], [-7.693, 4.442, 1.963], [-1.923, 1.11, 4.318], [-3.846, 4.442, 4.318], [-7.693, -2.221, 4.318], [-1.923, 7.773, 4.318], [-3.846, -2.221, 4.318], [-5.77, 1.11, 4.318], [-7.693, 4.442, 4.318], [-7.693, -4.442, 5.104], [-1.923, 5.552, 5.104], [-5.77, -1.11, 5.104], [-7.693, 2.221, 5.104], [-1.923, -1.11, 5.104], [-3.846, 2.221, 5.104], [-5.77, 5.552, 5.104], [-1.918, 5.529, 7.449], [-5.786, 5.512, 7.458], [-1.938, -1.099, 7.445], [-7.7, -4.427, 7.473], [-5.753, -1.119, 7.465], [-7.7, 2.236, 7.456], [-3.847, 2.199, 7.473], [-3.854, 6.653, 8.13], [-7.688, 0.007, 8.181], [-5.754, -3.342, 8.275], [-7.715, -6.649, 8.232], [-1.94, 3.32, 8.29], [-5.762, 3.292, 8.288], [-3.844, -0.011, 8.295], [-3.824, 6.683, 10.446], [-7.636, 0.035, 10.51], [-5.7, -3.315, 10.655], [-7.734, -6.572, 10.586], [-1.938, 3.368, 10.674], [-5.736, 3.251, 10.667], [-3.825, 0.042, 10.681], [-1.897, 7.815, 11.187], [-7.658, -2.168, 11.306], [-3.736, -2.196, 11.388], [-3.91, 4.556, 11.419], [-7.657, 4.407, 11.352], [-1.932, 1.156, 11.558], [-5.786, 1.02, 11.571], [-2.995, 3.058, 12.862], [-2.343, 7.372, 13.343], [-5.279, 7.084, 13.56], [-7.224, -1.645, 13.448], [-3.678, 5.586, 13.497], [-7.858, 3.595, 13.452], [-2.09, 1.004, 13.804], [-5.794, 0.134, 13.746], [-6.311, 5.142, 13.897], [-4.12, 1.571, 14.196], [-6.09, 2.581, 14.344], [-5.359, -2.405, 14.348], [-1.457, -0.947, 14.378], [-8.782, -0.568, 14.691], [-2.6, 4.109, 14.68], [-7.56, -5.746, 14.777], [-8.135, -3.007, 15.207], [-9.14, 1.822, 15.416], [-7.1, 0.86, 15.356], [-6.065, -4.232, 15.23], [-5.816, 4.196, 15.799], [-4.947, -0.736, 15.691], [-3.148, 0.536, 16.146], [-3.988, 5.399, 16.155], [-4.047, 2.886, 16.102], [-3.016, -1.993, 15.726], [-2.332, 6.771, 16.496], [-1.351, 1.827, 16.157], [-9.002, 3.513, 16.811], [-8.123, -1.398, 16.801], [-5.683, -2.623, 16.864], [-6.746, 2.408, 16.928], [-5.553, 6.461, 17.4], [-4.69, 1.372, 17.59], [-7.293, 4.869, 17.418], [-6.379, -0.139, 17.417], [-1.106, 3.358, 17.879], [-2.102, 8.375, 18.106], [-3.31, 3.972, 17.939], [-2.373, -1.009, 17.753], [-1.082, 0.769, 18.191], [-2.007, 5.733, 18.428], [-6.735, -3.727, 18.592], [-7.687, 1.226, 18.663], [-6.458, 3.33, 18.959], [-5.572, -1.702, 18.944], [-4.565, 5.402, 19.221], [-3.415, 0.491, 19.202], [-2.205, 2.325, 19.553], [-3.179, 7.122, 19.77], [-4.415, 2.807, 19.616], [-3.433, -2.172, 19.423], [-5.864, -5.237, 20.108], [-6.84, -0.279, 20.266], [0.092, -0.143, 19.979], [-0.984, 5.062, 20.262], [-7.578, 2.213, 20.661], [-6.752, -2.774, 20.662], [-6.04, 6.001, 20.862], [-5.062, 0.917, 20.865], [-3.231, -0.614, 21.11], [-4.163, 4.479, 21.274], [-1.593, 3.326, 21.47], [-2.38, 8.314, 21.493], [-7.435, -4.618, 21.708], [-8.254, 0.384, 21.933]]}}, {"contact_face": "(100)", "contact_strains_percent": [-3.0, -3.8], "area_angstrom2": 76.9, "formula": "Ni59P48Si86", "electron_barrier_eV": 0.68, "hole_barrier_eV": 0.44, "interface_energy_J_per_m2": 1.0, "depth_of_the_deepest_atom_whose_bonding_differs_from_the_bulks_angstrom": 4.0, "k_mesh": [4, 2, 1], "largest_force_eV_per_angstrom": 0.084, "relaxation_settled": true, "thickest_mixed_layer_angstrom": 1.4, "contact_atoms": 107, "contact_atoms_over_3.6_angstrom_from_the_semiconductors": 71, "structure_from_the_learned_potential": {"lattice_angstrom": [[0.0, 6.662, 0.0], [-11.539, 0.0, 0.0], [-2.446, -3.204, 38.697]], "species": ["Ni", "Ni", "Ni", "Ni", "Ni", "Ni", "Ni", "Ni", "P", "P", "P", "P", "P", "P", "P", "P", "Ni", "Ni", "Ni", "Ni", "Ni", "Ni", "Si", "Ni", "Si", "Ni", "Si", "Si", "Si", "Si", "Si", "Si", "Ni", "Si", "Si", "Si", "Si", "Si", "Si", "Si", "Si", "Si", "Si", "Si", "Si", "Si", "Si", "Si", "Si", "Si", "Si", "Si", "Si", "Si", "Si", "Si", "Si", "Si", "Si", "Si", "Si", "Si", "Si", "Si", "Si", "Si", "Si", "Si", "Si", "Si", "Si", "Si", "Si", "Si", "Si", "Si", "Si", "Si", "Si", "Si", "Si", "Si", "Si", "Si", "Si", "Si", "Si", "Si", "Si", "Si", "Si", "Si", "Si", "Si", "Si", "Si", "Si", "Si", "Si", "Si", "Si", "Si", "Si", "Si", "Si", "Ni", "Si", "Si", "Si", "Si", "Si", "Ni", "Ni", "Si", "Ni", "Ni", "Ni", "Ni", "Ni", "Ni", "Ni", "P", "P", "P", "P", "P", "P", "P", "P", "Ni", "Ni", "Ni", "Ni", "Ni", "Ni", "Ni", "Ni", "P", "P", "P", "P", "P", "P", "P", "P", "Ni", "Ni", "Ni", "Ni", "Ni", "Ni", "Ni", "Ni", "P", "P", "P", "P", "P", "P", "P", "P", "Ni", "Ni", "Ni", "Ni", "Ni", "Ni", "Ni", "Ni", "P", "P", "P", "P", "P", "P", "P", "P", "Ni", "Ni", "Ni", "Ni", "Ni", "Ni", "Ni", "Ni", "P", "P", "P", "P", "P", "P", "P", "P"], "cartesian_positions_angstrom": [[-10.264, 2.401, -14.572], [-7.31, 0.498, -14.355], [-4.489, 2.392, -14.48], [-1.551, 0.402, -14.326], [-9.576, 5.819, -14.282], [-3.803, 5.834, -14.17], [-6.726, 3.64, -14.326], [-1.011, 3.722, -14.258], [-5.947, 5.529, -13.516], [-8.81, 3.872, -13.564], [-3.098, 3.816, -13.464], [-0.065, 5.585, -13.41], [-0.21, 2.157, -12.952], [-8.818, 0.453, -12.669], [-6.08, 2.099, -12.838], [-3.118, 0.423, -12.377], [-9.712, 2.462, -12.161], [-4.081, 4.978, -11.772], [-0.902, 0.273, -11.86], [-3.902, 2.476, -11.93], [-7.529, 3.547, -11.658], [-0.162, 4.196, -11.608], [-6.282, 5.586, -11.25], [-8.417, 6.167, -10.697], [0.012, 2.089, -10.623], [-4.706, 0.496, -10.582], [-6.981, 1.326, -10.747], [-5.438, 3.356, -10.525], [-2.495, 5.991, -10.419], [-9.536, 4.065, -10.523], [-2.249, 3.557, -10.61], [-10.826, 6.224, -10.4], [-9.265, 1.696, -9.851], [-5.81, 1.092, -7.555], [-3.835, 6.648, -8.41], [-7.788, 6.671, -8.434], [-5.744, 3.361, -8.198], [-9.605, 3.354, -8.206], [-2.001, 3.281, -8.257], [-11.542, 6.553, -8.169], [-7.69, 4.478, -7.463], [-1.953, 1.063, -7.48], [-9.645, 1.071, -7.454], [-3.846, 4.476, -7.433], [-0.053, 4.346, -7.436], [-5.77, 1.11, -5.104], [-7.693, 4.442, -5.104], [-1.923, 1.11, -5.104], [-3.846, 4.442, -5.104], [-9.616, 1.11, -5.104], [0.0, 4.442, -5.104], [-3.846, 2.221, -4.318], [-5.77, 5.552, -4.318], [0.0, 2.221, -4.318], [-1.923, 5.552, -4.318], [-7.693, 2.221, -4.318], [-9.616, 5.552, -4.318], [-3.846, 2.221, -1.963], [-5.77, 5.552, -1.963], [0.0, 2.221, -1.963], [-1.923, 5.552, -1.963], [-7.693, 2.221, -1.963], [-9.616, 5.552, -1.963], [-1.923, 3.331, -1.178], [-3.846, 6.662, -1.178], [-9.616, 3.331, -1.178], [0.0, 6.662, -1.178], [-5.77, 3.331, -1.178], [-7.693, 6.662, -1.178], [-1.923, 3.331, 1.178], [-3.846, 6.662, 1.178], [-9.616, 3.331, 1.178], [0.0, 6.662, 1.178], [-5.77, 3.331, 1.178], [-7.693, 6.662, 1.178], [0.0, 4.442, 1.963], [-1.923, 1.11, 1.963], [-7.693, 4.442, 1.963], [-9.616, 1.11, 1.963], [-3.846, 4.442, 1.963], [-5.77, 1.11, 1.963], [0.0, 4.442, 4.318], [-1.923, 1.11, 4.318], [-7.693, 4.442, 4.318], [-9.616, 1.11, 4.318], [-3.846, 4.442, 4.318], [-5.77, 1.11, 4.318], [-9.616, 5.552, 5.104], [0.0, 2.221, 5.104], [-5.77, 5.552, 5.104], [-7.693, 2.221, 5.104], [-1.923, 5.552, 5.104], [-3.846, 2.221, 5.104], [-1.934, 5.564, 7.417], [-11.51, 2.235, 7.396], [-5.781, 5.574, 7.463], [-9.652, 5.499, 7.478], [-3.791, 2.21, 7.538], [-7.678, 2.285, 7.544], [-0.03, 0.035, 8.158], [-7.754, 0.015, 8.208], [-1.836, 3.378, 8.21], [-5.697, 3.37, 8.285], [-3.845, 6.598, 8.3], [-9.689, 3.284, 8.436], [-8.319, 1.864, 9.819], [-1.06, 3.897, 10.379], [-8.398, 6.201, 10.42], [-0.131, 0.581, 10.424], [-3.69, 5.785, 10.551], [-5.335, 3.948, 10.552], [-10.587, 2.78, 10.601], [-10.655, 5.228, 10.918], [-8.627, 3.875, 10.877], [-3.146, 3.721, 11.468], [-1.58, 5.826, 11.577], [-9.796, 0.693, 11.787], [-6.662, 5.396, 11.774], [-6.877, 2.773, 11.842], [-1.082, 2.167, 11.901], [-3.61, 0.675, 12.117], [-7.611, 0.74, 12.299], [-4.775, 2.473, 12.384], [-10.53, 2.482, 12.755], [-10.53, 5.735, 13.125], [-4.836, 5.838, 13.237], [-1.946, 3.928, 13.255], [-1.77, 0.679, 13.242], [-7.722, 4.093, 13.381], [-4.029, 3.881, 14.069], [-6.965, 6.095, 14.104], [-9.797, 3.925, 14.208], [-0.927, 5.633, 14.248], [-9.204, 0.621, 14.21], [-0.556, 2.52, 14.347], [-6.278, 2.603, 14.312], [-3.426, 0.472, 14.566], [-2.675, 2.452, 15.179], [-8.353, 2.465, 15.146], [-5.516, 0.696, 15.169], [-11.218, 0.639, 15.154], [-2.565, 5.714, 15.991], [-8.408, 5.822, 15.786], [-5.456, 3.998, 15.832], [-11.302, 4.005, 15.903], [-6.311, 5.878, 16.648], [-0.47, 5.946, 16.736], [-3.404, 3.836, 16.74], [-9.17, 3.899, 16.67], [-6.935, 2.605, 16.849], [-1.179, 2.55, 16.865], [-4.089, 0.492, 16.913], [-9.81, 0.552, 16.865], [-7.724, 0.673, 17.626], [-1.975, 0.64, 17.687], [-4.861, 2.432, 17.662], [-10.606, 2.461, 17.662], [-7.724, 4.003, 18.407], [-1.969, 3.968, 18.443], [-4.878, 5.742, 18.424], [-10.593, 5.781, 18.423], [-6.959, 5.924, 19.191], [-1.171, 5.887, 19.224], [-4.074, 3.838, 19.234], [-9.813, 3.864, 19.218], [-3.402, 0.502, 19.392], [-9.146, 0.537, 19.375], [-6.284, 2.562, 19.39], [-0.488, 2.583, 19.383], [-2.599, 2.424, 20.174], [-8.363, 2.443, 20.19], [-5.495, 0.647, 20.184], [-11.25, 0.667, 20.157], [-2.613, 5.754, 20.938], [-8.371, 5.761, 20.926], [-5.485, 3.947, 20.968], [-11.245, 3.99, 20.946], [-6.271, 5.869, 21.704], [-0.505, 5.918, 21.692], [-3.394, 3.835, 21.745], [-9.141, 3.848, 21.758], [-6.918, 2.521, 21.931], [-1.156, 2.545, 21.887], [-4.082, 0.494, 21.916], [-9.821, 0.546, 21.867], [-7.725, 0.602, 22.685], [-1.993, 0.657, 22.683], [-4.816, 2.425, 22.795], [-10.588, 2.462, 22.716], [-7.689, 3.928, 23.459], [-1.956, 3.944, 23.424], [-4.867, 5.701, 23.432], [-10.626, 5.763, 23.383]]}, "structure_relaxed_in_r2scan": {"lattice_angstrom": [[0.0, 6.662, 0.0], [-11.539, 0.0, 0.0], [-2.506, -3.197, 38.623]], "species": ["Ni", "Ni", "Ni", "Ni", "Ni", "Ni", "Ni", "Ni", "P", "P", "P", "P", "P", "P", "P", "P", "Ni", "Ni", "Ni", "Ni", "Ni", "Ni", "Si", "Ni", "Si", "Ni", "Si", "Si", "Si", "Si", "Si", "Si", "Ni", "Si", "Si", "Si", "Si", "Si", "Si", "Si", "Si", "Si", "Si", "Si", "Si", "Si", "Si", "Si", "Si", "Si", "Si", "Si", "Si", "Si", "Si", "Si", "Si", "Si", "Si", "Si", "Si", "Si", "Si", "Si", "Si", "Si", "Si", "Si", "Si", "Si", "Si", "Si", "Si", "Si", "Si", "Si", "Si", "Si", "Si", "Si", "Si", "Si", "Si", "Si", "Si", "Si", "Si", "Si", "Si", "Si", "Si", "Si", "Si", "Si", "Si", "Si", "Si", "Si", "Si", "Si", "Si", "Si", "Si", "Si", "Si", "Ni", "Si", "Si", "Si", "Si", "Si", "Ni", "Ni", "Si", "Ni", "Ni", "Ni", "Ni", "Ni", "Ni", "Ni", "P", "P", "P", "P", "P", "P", "P", "P", "Ni", "Ni", "Ni", "Ni", "Ni", "Ni", "Ni", "Ni", "P", "P", "P", "P", "P", "P", "P", "P", "Ni", "Ni", "Ni", "Ni", "Ni", "Ni", "Ni", "Ni", "P", "P", "P", "P", "P", "P", "P", "P", "Ni", "Ni", "Ni", "Ni", "Ni", "Ni", "Ni", "Ni", "P", "P", "P", "P", "P", "P", "P", "P", "Ni", "Ni", "Ni", "Ni", "Ni", "Ni", "Ni", "Ni", "P", "P", "P", "P", "P", "P", "P", "P"], "cartesian_positions_angstrom": [[-10.188, 2.382, -14.54], [-7.251, 0.469, -14.336], [-4.449, 2.402, -14.476], [-1.474, 0.416, -14.314], [-9.569, 5.768, -14.265], [-3.769, 5.818, -14.177], [-6.699, 3.662, -14.32], [-0.99, 3.736, -14.261], [-5.902, 5.519, -13.472], [-8.773, 3.848, -13.522], [-3.059, 3.807, -13.459], [-0.04, 5.574, -13.376], [-0.19, 2.144, -12.973], [-8.778, 0.425, -12.699], [-6.052, 2.083, -12.862], [-3.087, 0.434, -12.382], [-9.68, 2.391, -12.129], [-4.139, 4.952, -11.8], [-0.905, 0.277, -11.852], [-3.891, 2.466, -11.951], [-7.525, 3.535, -11.612], [-0.166, 4.162, -11.604], [-6.324, 5.559, -11.225], [-8.462, 6.173, -10.704], [-0.009, 2.084, -10.631], [-4.819, 0.515, -10.695], [-7.037, 1.334, -10.691], [-5.436, 3.272, -10.507], [-2.57, 5.997, -10.436], [-9.562, 4.051, -10.532], [-2.264, 3.615, -10.633], [-10.833, 6.227, -10.39], [-9.302, 1.683, -9.806], [-5.828, 1.098, -7.544], [-3.857, 6.67, -8.438], [-7.806, 6.682, -8.411], [-5.744, 3.369, -8.184], [-9.619, 3.368, -8.198], [-2.025, 3.293, -8.28], [-11.549, 6.569, -8.162], [-7.694, 4.486, -7.465], [-1.972, 1.07, -7.488], [-9.657, 1.081, -7.435], [-3.852, 4.501, -7.432], [-0.072, 4.354, -7.438], [-5.77, 1.11, -5.104], [-7.693, 4.442, -5.104], [-1.923, 1.11, -5.104], [-3.846, 4.442, -5.104], [-9.616, 1.11, -5.104], [0.0, 4.442, -5.104], [-3.846, 2.221, -4.318], [-5.77, 5.552, -4.318], [0.0, 2.221, -4.318], [-1.923, 5.552, -4.318], [-7.693, 2.221, -4.318], [-9.616, 5.552, -4.318], [-3.846, 2.221, -1.963], [-5.77, 5.552, -1.963], [0.0, 2.221, -1.963], [-1.923, 5.552, -1.963], [-7.693, 2.221, -1.963], [-9.616, 5.552, -1.963], [-1.923, 3.331, -1.178], [-3.846, 6.662, -1.178], [-9.616, 3.331, -1.178], [0.0, 6.662, -1.178], [-5.77, 3.331, -1.178], [-7.693, 6.662, -1.178], [-1.923, 3.331, 1.178], [-3.846, 6.662, 1.178], [-9.616, 3.331, 1.178], [0.0, 6.662, 1.178], [-5.77, 3.331, 1.178], [-7.693, 6.662, 1.178], [0.0, 4.442, 1.963], [-1.923, 1.11, 1.963], [-7.693, 4.442, 1.963], [-9.616, 1.11, 1.963], [-3.846, 4.442, 1.963], [-5.77, 1.11, 1.963], [0.0, 4.442, 4.318], [-1.923, 1.11, 4.318], [-7.693, 4.442, 4.318], [-9.616, 1.11, 4.318], [-3.846, 4.442, 4.318], [-5.77, 1.11, 4.318], [-9.616, 5.552, 5.104], [0.0, 2.221, 5.104], [-5.77, 5.552, 5.104], [-7.693, 2.221, 5.104], [-1.923, 5.552, 5.104], [-3.846, 2.221, 5.104], [-1.944, 5.567, 7.417], [-11.515, 2.236, 7.387], [-5.785, 5.566, 7.467], [-9.646, 5.481, 7.479], [-3.79, 2.212, 7.543], [-7.67, 2.27, 7.535], [-0.028, 0.034, 8.135], [-7.756, 0.005, 8.235], [-1.836, 3.379, 8.217], [-5.7, 3.359, 8.286], [-3.854, 6.604, 8.308], [-9.679, 3.25, 8.403], [-8.354, 1.865, 9.84], [-1.064, 3.881, 10.396], [-8.383, 6.177, 10.464], [-0.078, 0.588, 10.405], [-3.729, 5.802, 10.574], [-5.338, 3.943, 10.55], [-10.597, 2.775, 10.621], [-10.643, 5.212, 10.989], [-8.637, 3.842, 10.934], [-3.118, 3.743, 11.5], [-1.535, 5.865, 11.605], [-9.792, 0.685, 11.832], [-6.623, 5.389, 11.809], [-6.86, 2.747, 11.876], [-1.061, 2.137, 11.922], [-3.603, 0.676, 12.138], [-7.611, 0.723, 12.351], [-4.759, 2.486, 12.382], [-10.514, 2.493, 12.773], [-10.511, 5.734, 13.163], [-4.809, 5.855, 13.263], [-1.94, 3.928, 13.29], [-1.761, 0.671, 13.279], [-7.716, 4.078, 13.395], [-4.022, 3.881, 14.082], [-6.931, 6.075, 14.137], [-9.782, 3.928, 14.25], [-0.897, 5.621, 14.282], [-9.22, 0.639, 14.245], [-0.547, 2.502, 14.362], [-6.287, 2.584, 14.329], [-3.449, 0.54, 14.579], [-2.658, 2.471, 15.2], [-8.353, 2.48, 15.18], [-5.522, 0.702, 15.208], [-11.232, 0.634, 15.187], [-2.58, 5.745, 15.971], [-8.416, 5.811, 15.785], [-5.472, 4.009, 15.825], [-11.306, 3.994, 15.906], [-6.326, 5.873, 16.662], [-0.482, 5.923, 16.752], [-3.412, 3.869, 16.731], [-9.189, 3.919, 16.706], [-6.899, 2.576, 16.856], [-1.149, 2.524, 16.861], [-4.075, 0.52, 16.92], [-9.78, 0.572, 16.857], [-7.705, 0.672, 17.649], [-1.966, 0.626, 17.689], [-4.833, 2.448, 17.674], [-10.58, 2.45, 17.692], [-7.711, 3.991, 18.392], [-1.952, 3.964, 18.411], [-4.867, 5.751, 18.4], [-10.578, 5.78, 18.404], [-6.942, 5.892, 19.194], [-1.151, 5.866, 19.214], [-4.047, 3.872, 19.225], [-9.789, 3.882, 19.227], [-3.425, 0.533, 19.37], [-9.173, 0.576, 19.346], [-6.302, 2.528, 19.359], [-0.51, 2.549, 19.358], [-2.61, 2.432, 20.163], [-8.37, 2.45, 20.198], [-5.504, 0.633, 20.174], [-11.271, 0.65, 20.155], [-2.628, 5.759, 20.886], [-8.393, 5.775, 20.88], [-5.499, 3.944, 20.913], [-11.263, 3.964, 20.907], [-6.306, 5.84, 21.67], [-0.528, 5.868, 21.664], [-3.416, 3.858, 21.711], [-9.167, 3.879, 21.738], [-6.905, 2.529, 21.892], [-1.154, 2.521, 21.848], [-4.068, 0.501, 21.87], [-9.817, 0.562, 21.825], [-7.721, 0.632, 22.653], [-1.98, 0.639, 22.646], [-4.808, 2.422, 22.762], [-10.597, 2.458, 22.682], [-7.699, 3.941, 23.418], [-1.951, 3.955, 23.361], [-4.878, 5.71, 23.379], [-10.617, 5.757, 23.33]]}}, {"contact_face": "(011)", "contact_strains_percent": [4.9, -3.4], "area_angstrom2": 89.7, "formula": "Ni50P45Si111", "electron_barrier_eV": 0.56, "hole_barrier_eV": 0.56, "interface_energy_J_per_m2": 1.12, "k_mesh": [4, 4, 1], "largest_force_eV_per_angstrom": 0.1, "relaxation_settled": true, "thickest_mixed_layer_angstrom": 0.2, "contact_atoms": 95, "contact_atoms_over_3.6_angstrom_from_the_semiconductors": 67, "structure_from_the_learned_potential": {"lattice_angstrom": [[-1.923, 9.993, 0.0], [-7.693, -6.662, 0.0], [0.248, 5.89, 38.249]], "species": ["Ni", "Ni", "P", "P", "Ni", "Ni", "P", "Ni", "Ni", "P", "Ni", "Ni", "P", "Ni", "P", "P", "P", "Ni", "Ni", "P", "P", "Ni", "Ni", "Ni", "Ni", "Si", "Si", "Si", "Si", "Si", "Si", "Si", "Si", "Si", "Si", "Si", "Si", "Si", "Si", "Si", "Si", "Si", "Si", "Si", "Si", "Si", "Si", "Si", "Si", "Si", "Si", "Si", "Si", "Si", "Si", "Si", "Si", "Si", "Si", "Si", "Si", "Si", "Si", "Si", "Si", "Si", "Si", "Si", "Si", "Si", "Si", "Si", "Si", "Si", "Si", "Si", "Si", "Si", "Si", "Si", "Si", "Si", "Si", "Si", "Si", "Si", "Si", "Si", "Si", "Si", "Si", "Si", "Si", "Si", "Si", "Si", "Si", "Si", "Si", "Si", "Si", "Si", "Si", "Si", "Si", "Si", "Si", "Si", "Si", "Si", "Si", "Si", "Si", "Si", "Si", "Si", "Si", "Si", "Si", "Si", "Si", "Si", "Si", "Si", "Si", "Si", "Si", "Si", "Si", "Si", "Si", "Si", "Si", "Si", "P", "Si", "Si", "Ni", "Ni", "P", "P", "Ni", "P", "Ni", "P", "P", "Ni", "Ni", "Ni", "P", "Ni", "Ni", "P", "P", "Ni", "Ni", "Ni", "Ni", "P", "P", "P", "P", "Ni", "Ni", "Ni", "Ni", "P", "P", "P", "P", "Ni", "Ni", "P", "P", "Ni", "Ni", "Ni", "Ni", "P", "P", "Ni", "Ni", "P", "P", "P", "P", "Ni", "Ni", "P", "P", "Ni", "Ni", "Ni", "Ni", "P", "P", "Ni", "Ni", "P", "P", "P", "P", "Ni", "Ni", "P", "P"], "cartesian_positions_angstrom": [[-3.854, -2.382, -16.379], [-8.601, -0.673, -16.213], [-1.344, 0.942, -15.826], [-5.674, 2.442, -15.269], [-7.205, -4.584, -15.496], [-4.113, 3.984, -15.482], [-2.794, 5.66, -14.975], [-6.573, 4.383, -14.9], [-1.844, 2.921, -14.881], [-7.34, -0.124, -14.423], [-5.269, 0.566, -14.285], [-2.782, 0.486, -14.388], [-4.409, -2.571, -14.223], [-7.516, 2.044, -14.118], [-8.522, 3.956, -13.905], [-1.82, -1.342, -13.772], [-3.786, 2.303, -13.751], [-1.167, 5.198, -13.666], [-6.269, -1.733, -13.525], [-7.859, -3.376, -13.446], [-5.388, 5.608, -13.423], [-5.833, -4.128, -13.238], [-3.265, 6.598, -13.103], [-1.926, 9.15, -12.723], [-3.85, -1.023, -12.747], [-7.619, 2.134, -11.646], [-1.866, 5.595, -11.5], [-3.858, 2.386, -11.45], [-1.92, -1.165, -11.398], [-5.777, -1.088, -11.395], [-7.703, -4.301, -11.325], [-5.828, 5.569, -11.219], [-7.63, -6.577, -10.68], [-3.845, 0.146, -10.702], [-5.851, 3.318, -10.642], [-7.68, 0.035, -10.608], [-1.957, 3.449, -10.571], [-3.821, 6.634, -10.552], [-5.788, -3.241, -10.494], [-1.918, 9.988, -8.301], [-3.827, 0.002, -8.316], [-5.784, 3.305, -8.271], [-7.673, 0.01, -8.256], [-1.938, 3.339, -8.229], [-3.813, 6.652, -8.205], [-5.766, -3.334, -8.164], [-1.914, 1.106, -7.481], [-3.825, -2.21, -7.468], [-1.897, 7.78, -7.463], [-5.748, 1.096, -7.468], [-7.694, 4.421, -7.458], [-3.867, 4.427, -7.454], [-7.701, -2.208, -7.45], [-7.693, -2.221, -5.104], [-1.923, 7.773, -5.104], [-5.77, 1.11, -5.104], [-7.693, 4.442, -5.104], [-1.923, 1.11, -5.104], [-3.846, 4.442, -5.104], [-3.846, -2.221, -5.104], [-5.77, -1.11, -4.318], [-7.693, 2.221, -4.318], [-3.846, 2.221, -4.318], [-5.77, 5.552, -4.318], [-7.693, -4.442, -4.318], [-1.923, 5.552, -4.318], [-1.923, -1.11, -4.318], [-5.77, -1.11, -1.963], [-7.693, 2.221, -1.963], [-3.846, 2.221, -1.963], [-5.77, 5.552, -1.963], [-7.693, -4.442, -1.963], [-1.923, 5.552, -1.963], [-1.923, -1.11, -1.963], [-3.846, 0.0, -1.178], [-5.77, 3.331, -1.178], [-1.923, 3.331, -1.178], [-3.846, 6.662, -1.178], [-5.77, -3.331, -1.178], [-7.693, 0.0, -1.178], [-1.923, 9.993, -1.178], [-3.846, 0.0, 1.178], [-5.77, 3.331, 1.178], [-1.923, 3.331, 1.178], [-3.846, 6.662, 1.178], [-5.77, -3.331, 1.178], [-7.693, 0.0, 1.178], [-1.923, 9.993, 1.178], [-1.923, 1.11, 1.963], [-3.846, 4.442, 1.963], [-7.693, -2.221, 1.963], [-1.923, 7.773, 1.963], [-3.846, -2.221, 1.963], [-5.77, 1.11, 1.963], [-7.693, 4.442, 1.963], [-1.923, 1.11, 4.318], [-3.846, 4.442, 4.318], [-7.693, -2.221, 4.318], [-1.923, 7.773, 4.318], [-3.846, -2.221, 4.318], [-5.77, 1.11, 4.318], [-7.693, 4.442, 4.318], [-7.693, -4.442, 5.104], [-1.923, 5.552, 5.104], [-5.77, -1.11, 5.104], [-7.693, 2.221, 5.104], [-1.923, -1.11, 5.104], [-3.846, 2.221, 5.104], [-5.77, 5.552, 5.104], [-5.783, -1.115, 7.45], [-1.924, -1.148, 7.451], [-7.699, -4.412, 7.45], [-3.856, 2.234, 7.463], [-7.706, 2.203, 7.471], [-5.761, 5.566, 7.47], [-1.928, 5.557, 7.483], [-3.839, -0.016, 8.185], [-0.029, 0.019, 8.161], [-5.789, 3.343, 8.228], [-1.937, 3.34, 8.255], [-5.764, -3.32, 8.255], [-7.684, -0.026, 8.306], [-3.844, 6.648, 8.351], [-3.82, -0.083, 10.507], [-0.046, 0.071, 10.473], [-5.785, 3.381, 10.574], [-5.824, -3.33, 10.61], [-7.654, -0.066, 10.689], [-2.024, 3.34, 10.623], [-3.854, 6.618, 10.778], [-1.847, 7.863, 11.314], [-5.7, 1.142, 11.369], [-7.752, 4.447, 11.396], [-1.948, 1.135, 11.496], [-3.901, 4.387, 11.424], [-3.902, -2.275, 11.539], [-7.778, -2.326, 11.572], [-3.724, 0.226, 12.672], [-3.549, 2.751, 12.924], [-8.558, 2.051, 13.154], [-7.528, -3.682, 13.485], [-8.645, 4.231, 13.465], [-5.387, 1.437, 13.623], [-1.525, 1.523, 13.712], [-4.094, -2.428, 13.863], [-8.871, -1.031, 13.921], [-2.235, 7.556, 14.472], [-5.159, -0.599, 14.486], [-7.382, 0.748, 14.447], [-0.572, -0.159, 14.684], [-2.62, -0.898, 14.634], [-5.05, 3.272, 14.864], [-2.807, 2.8, 14.976], [-7.071, 4.116, 14.991], [-5.969, -3.058, 15.0], [-3.005, 5.175, 15.193], [-8.537, -2.801, 15.43], [-5.712, 5.716, 15.57], [-7.02, -1.15, 15.447], [-4.09, 7.147, 15.499], [-8.705, 1.476, 16.262], [-3.932, -0.085, 16.269], [-8.869, 3.736, 16.414], [-6.757, 2.391, 16.531], [-1.853, 0.764, 16.435], [-3.979, 2.083, 16.838], [-7.194, -4.101, 16.728], [-4.421, 4.285, 16.766], [-2.029, 5.081, 17.214], [-5.026, -3.236, 17.137], [-2.595, -1.634, 17.334], [-7.423, -0.044, 17.312], [-2.656, 9.492, 17.952], [-5.631, 1.142, 18.01], [-2.214, 7.248, 17.924], [-5.086, -1.089, 17.913], [-5.643, 5.222, 18.385], [-0.784, 3.514, 18.311], [-7.216, 3.608, 18.366], [-2.347, 1.909, 18.353], [-3.31, 3.894, 18.706], [-6.239, -4.38, 18.758], [-4.177, 6.796, 18.962], [-7.029, -1.582, 18.901], [-8.2, 0.499, 19.386], [-3.414, -1.156, 19.419], [-9.025, 3.383, 19.723], [-4.222, 1.771, 19.685], [-5.214, 3.731, 20.112], [-0.37, 2.048, 20.087], [-6.731, 2.051, 20.021], [-1.964, 0.418, 20.008], [-2.467, 6.784, 20.54], [-5.373, -1.585, 20.457], [-2.163, 4.503, 20.528], [-5.048, -3.766, 20.556], [-7.892, -1.132, 20.932], [-5.016, 7.268, 21.039], [-2.543, 8.909, 21.239], [-5.426, 0.498, 21.264], [-3.26, 1.349, 21.67], [-7.94, 3.078, 21.678], [-5.838, 4.926, 21.953], [-0.858, 3.302, 21.916], [-3.772, 5.733, 22.14], [-6.534, -2.461, 22.186]]}, "structure_relaxed_in_r2scan": {"lattice_angstrom": [[-1.923, 9.993, 0.0], [-7.693, -6.662, 0.0], [0.143, 5.926, 38.341]], "species": ["Ni", "Ni", "P", "P", "Ni", "Ni", "P", "Ni", "Ni", "P", "Ni", "Ni", "P", "Ni", "P", "P", "P", "Ni", "Ni", "P", "P", "Ni", "Ni", "Ni", "Ni", "Si", "Si", "Si", "Si", "Si", "Si", "Si", "Si", "Si", "Si", "Si", "Si", "Si", "Si", "Si", "Si", "Si", "Si", "Si", "Si", "Si", "Si", "Si", "Si", "Si", "Si", "Si", "Si", "Si", "Si", "Si", "Si", "Si", "Si", "Si", "Si", "Si", "Si", "Si", "Si", "Si", "Si", "Si", "Si", "Si", "Si", "Si", "Si", "Si", "Si", "Si", "Si", "Si", "Si", "Si", "Si", "Si", "Si", "Si", "Si", "Si", "Si", "Si", "Si", "Si", "Si", "Si", "Si", "Si", "Si", "Si", "Si", "Si", "Si", "Si", "Si", "Si", "Si", "Si", "Si", "Si", "Si", "Si", "Si", "Si", "Si", "Si", "Si", "Si", "Si", "Si", "Si", "Si", "Si", "Si", "Si", "Si", "Si", "Si", "Si", "Si", "Si", "Si", "Si", "Si", "Si", "Si", "Si", "Si", "P", "Si", "Si", "Ni", "Ni", "P", "P", "Ni", "P", "Ni", "P", "P", "Ni", "Ni", "Ni", "P", "Ni", "Ni", "P", "P", "Ni", "Ni", "Ni", "Ni", "P", "P", "P", "P", "Ni", "Ni", "Ni", "Ni", "P", "P", "P", "P", "Ni", "Ni", "P", "P", "Ni", "Ni", "Ni", "Ni", "P", "P", "Ni", "Ni", "P", "P", "P", "P", "Ni", "Ni", "P", "P", "Ni", "Ni", "Ni", "Ni", "P", "P", "Ni", "Ni", "P", "P", "P", "P", "Ni", "Ni", "P", "P"], "cartesian_positions_angstrom": [[-3.775, -2.452, -16.43], [-8.516, -0.739, -16.189], [-1.277, 0.868, -15.832], [-5.607, 2.364, -15.269], [-7.155, -4.653, -15.64], [-4.031, 3.884, -15.592], [-2.739, 5.57, -15.038], [-6.464, 4.323, -14.958], [-1.787, 2.851, -14.891], [-7.336, -0.145, -14.359], [-5.241, 0.48, -14.299], [-2.725, 0.411, -14.414], [-4.406, -2.572, -14.289], [-7.486, 2.013, -14.145], [-8.492, 3.924, -13.996], [-1.844, -1.401, -13.648], [-3.75, 2.214, -13.765], [-1.148, 5.156, -13.674], [-6.252, -1.756, -13.505], [-7.834, -3.411, -13.403], [-5.393, 5.593, -13.414], [-5.802, -4.131, -13.521], [-3.266, 6.517, -13.206], [-1.903, 9.181, -12.765], [-3.868, -1.059, -12.743], [-7.648, 2.167, -11.631], [-1.893, 5.614, -11.515], [-3.882, 2.386, -11.45], [-1.949, -1.098, -11.324], [-5.81, -1.048, -11.376], [-7.774, -4.266, -11.276], [-5.85, 5.635, -11.206], [-7.645, -6.548, -10.686], [-3.889, 0.164, -10.665], [-5.868, 3.365, -10.664], [-7.718, 0.067, -10.606], [-2.01, 3.481, -10.546], [-3.841, 6.675, -10.546], [-5.828, -3.216, -10.478], [-1.927, 9.996, -8.304], [-3.845, 0.007, -8.287], [-5.792, 3.319, -8.283], [-7.69, 0.019, -8.254], [-1.961, 3.351, -8.209], [-3.82, 6.657, -8.2], [-5.784, -3.322, -8.157], [-1.923, 1.112, -7.481], [-3.833, -2.212, -7.463], [-1.909, 7.788, -7.457], [-5.765, 1.11, -7.468], [-7.703, 4.428, -7.462], [-3.882, 4.438, -7.445], [-7.717, -2.198, -7.447], [-7.693, -2.221, -5.104], [-1.923, 7.773, -5.104], [-5.77, 1.11, -5.104], [-7.693, 4.442, -5.104], [-1.923, 1.11, -5.104], [-3.846, 4.442, -5.104], [-3.846, -2.221, -5.104], [-5.77, -1.11, -4.318], [-7.693, 2.221, -4.318], [-3.846, 2.221, -4.318], [-5.77, 5.552, -4.318], [-7.693, -4.442, -4.318], [-1.923, 5.552, -4.318], [-1.923, -1.11, -4.318], [-5.77, -1.11, -1.963], [-7.693, 2.221, -1.963], [-3.846, 2.221, -1.963], [-5.77, 5.552, -1.963], [-7.693, -4.442, -1.963], [-1.923, 5.552, -1.963], [-1.923, -1.11, -1.963], [-3.846, 0.0, -1.178], [-5.77, 3.331, -1.178], [-1.923, 3.331, -1.178], [-3.846, 6.662, -1.178], [-5.77, -3.331, -1.178], [-7.693, 0.0, -1.178], [-1.923, 9.993, -1.178], [-3.846, 0.0, 1.178], [-5.77, 3.331, 1.178], [-1.923, 3.331, 1.178], [-3.846, 6.662, 1.178], [-5.77, -3.331, 1.178], [-7.693, 0.0, 1.178], [-1.923, 9.993, 1.178], [-1.923, 1.11, 1.963], [-3.846, 4.442, 1.963], [-7.693, -2.221, 1.963], [-1.923, 7.773, 1.963], [-3.846, -2.221, 1.963], [-5.77, 1.11, 1.963], [-7.693, 4.442, 1.963], [-1.923, 1.11, 4.318], [-3.846, 4.442, 4.318], [-7.693, -2.221, 4.318], [-1.923, 7.773, 4.318], [-3.846, -2.221, 4.318], [-5.77, 1.11, 4.318], [-7.693, 4.442, 4.318], [-7.693, -4.442, 5.104], [-1.923, 5.552, 5.104], [-5.77, -1.11, 5.104], [-7.693, 2.221, 5.104], [-1.923, -1.11, 5.104], [-3.846, 2.221, 5.104], [-5.77, 5.552, 5.104], [-5.772, -1.112, 7.449], [-1.92, -1.146, 7.447], [-7.69, -4.414, 7.445], [-3.85, 2.236, 7.465], [-7.703, 2.206, 7.47], [-5.762, 5.572, 7.467], [-1.923, 5.569, 7.482], [-3.826, -0.014, 8.181], [-0.027, 0.021, 8.157], [-5.789, 3.351, 8.219], [-1.924, 3.347, 8.239], [-5.764, -3.317, 8.253], [-7.671, -0.024, 8.293], [-3.844, 6.651, 8.345], [-3.812, -0.092, 10.506], [-0.076, 0.073, 10.471], [-5.794, 3.38, 10.563], [-5.851, -3.34, 10.606], [-7.639, -0.06, 10.679], [-2.012, 3.359, 10.605], [-3.868, 6.612, 10.77], [-1.861, 7.851, 11.288], [-5.685, 1.134, 11.315], [-7.769, 4.439, 11.382], [-1.966, 1.172, 11.471], [-3.901, 4.38, 11.405], [-3.926, -2.29, 11.51], [-7.781, -2.302, 11.596], [-3.722, 0.288, 12.686], [-3.518, 2.824, 12.976], [-8.568, 2.063, 13.12], [-7.484, -3.694, 13.487], [-8.61, 4.257, 13.493], [-5.383, 1.481, 13.577], [-1.511, 1.557, 13.721], [-4.083, -2.367, 13.832], [-8.822, -1.006, 13.895], [-2.209, 7.554, 14.489], [-5.154, -0.548, 14.502], [-7.342, 0.753, 14.355], [-0.563, -0.17, 14.598], [-2.616, -0.847, 14.637], [-5.062, 3.271, 14.878], [-2.785, 2.836, 14.99], [-7.045, 4.157, 14.998], [-5.955, -3.033, 15.028], [-2.963, 5.171, 15.173], [-8.502, -2.808, 15.441], [-5.69, 5.729, 15.656], [-7.009, -1.101, 15.454], [-4.103, 7.176, 15.435], [-8.651, 1.472, 16.251], [-3.925, -0.061, 16.292], [-8.861, 3.717, 16.326], [-6.729, 2.448, 16.612], [-1.822, 0.787, 16.459], [-3.952, 2.12, 16.832], [-7.186, -4.125, 16.747], [-4.411, 4.29, 16.768], [-1.997, 5.06, 17.19], [-5.021, -3.241, 17.17], [-2.592, -1.645, 17.325], [-7.422, -0.054, 17.354], [-2.609, 9.454, 17.882], [-5.567, 1.113, 17.982], [-2.21, 7.211, 17.911], [-5.089, -1.11, 17.942], [-5.648, 5.203, 18.412], [-0.79, 3.503, 18.348], [-7.249, 3.617, 18.406], [-2.349, 1.903, 18.375], [-3.312, 3.902, 18.72], [-6.223, -4.346, 18.804], [-4.179, 6.799, 18.997], [-7.023, -1.585, 18.953], [-8.219, 0.48, 19.408], [-3.422, -1.196, 19.435], [-9.063, 3.324, 19.704], [-4.259, 1.748, 19.727], [-5.237, 3.72, 20.142], [-0.373, 2.003, 20.068], [-6.77, 2.046, 20.064], [-1.972, 0.388, 20.011], [-2.466, 6.755, 20.568], [-5.377, -1.6, 20.53], [-2.188, 4.473, 20.574], [-5.086, -3.785, 20.662], [-7.936, -1.147, 20.988], [-5.011, 7.268, 21.098], [-2.559, 8.869, 21.276], [-5.439, 0.494, 21.304], [-3.277, 1.322, 21.714], [-8.013, 3.049, 21.712], [-5.842, 4.879, 21.997], [-0.878, 3.192, 21.853], [-3.803, 5.705, 22.209], [-6.576, -2.503, 22.232]]}}], "notes_on_the_results": {"notes": ["the search could add or remove atoms at the chemical potentials given, as if from a reservoir, and the interface energy includes what that gained; had the two crystals been their only source, with pure elements left over, the same cells would give 1.28 J/m², or less if those elements reacted in turn"]}, "run_times": ["structure search with the learned potential PET-MAD, 4 runs (117 to 206 atoms): 602 to 1,206 s each on 16 vCPUs (AMD EPYC, Intel Xeon).", "r²SCAN relaxation in our DFT code, 4 runs (117 to 206 atoms): 154 to 362 s each on 16 vCPUs (AMD EPYC, Intel Xeon).", "r²SCAN single point in our DFT code (117 atoms): 310 s on 16 vCPUs (AMD EPYC).", "r²SCAN single point in our DFT code, 3 runs (193 to 206 atoms): 167 to 724 s each on 16 vCPUs (Intel Xeon)."]}